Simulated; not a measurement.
{"formula": "TbPtIn", "space_group": "P-62m", "property": "Bader charges", "method": {"name": "r²SCAN, with Bader's analysis of the density", "program": "our DFT code", "known_error": "In our tests on ten compounds of lanthanides with 4f in the core, our DFT code's charge on the lanthanide was 0.03 to 0.08 e higher than VASP's, and no other element's differed by more."}, "notes": ["Sites are numbered by element in the order of the structure's list, and are given only where an element's atoms differ by 0.05 e or more.", "A Bader charge is not an oxidation state: in a salt it's usually smaller, and in an alloy it also counts how the atoms share the space.", "Our own script averages the atoms' charges, and gives any maximum of the density on a bond between two like atoms of a non-metal or metalloid to those atoms.", "Electrons between the atoms, as in an electride, count as an atom's unless the density has a maximum there.", "The values leave out spin–orbit coupling.", "The remaining notes are on the crystal's structure and ground state.", "Tb is calculated as trivalent, with its 4f electrons held in the core, so their moment and levels are left out. Its PAW file is pslibrary's, regenerated with an added f projector that was set by agreement with VASP.", "The ground state's values with spin–orbit coupling are our DFT code's without it, plus the changes that VASP finds in r²SCAN, since our DFT code can't add it with our PAW files that hold 4f electrons in the core."], "caution": "The crystal's structure or ground state is in some doubt; see the notes after the results.", "structure": {"cell": {"a": 7.642, "c": 3.861}, "sites": [["Tb", "3f", 0.4068, 0, 0], ["Pt", "1a", 0, 0, 0], ["Pt", "2d", "1/3", "2/3", 0.5], ["In", "3g", 0.7404, 0, 0.5]], "relaxed_in": "r²SCAN", "starting_structure": "a calculated one from the Materials Project"}, "values": {"mean_charges_e": {"Tb": 1.62, "Pt": -1.73, "In": 0.11}, "charges_of_unlike_sites_e": {"Pt1": -1.58, "Pt2": -1.81}, "mean_basin_volumes_Å3": {"Tb": 17.0, "Pt": 27.1, "In": 21.1}}, "ground_state": {"method": "r²SCAN", "program": "our DFT code", "energy_above_hull_meV_per_atom": 0, "magnetic_order_without_4f_moments": "none"}, "notes_on_the_results": {"notes": ["The remaining notes are on the crystal's structure and ground state.", "Learned potentials relaxed some other structures of this formula and put them higher, and DFT didn't calculate them, so one may still be lower."]}, "run_times": {"this_property": ["Our DFT code, r²SCAN single point with Bader charges (9 atoms, 637 k-points): 50 s on 4 vCPUs (AMD EPYC)."]}}